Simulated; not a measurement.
{"formula": "Ca2Al2O5", "space_group": "Fmmm", "property": "point defect", "of": {"defect": "Mg on Al's site", "site": ["Al", "8g", 0.3232, 0, 0]}, "method": {"name": "r²SCAN supercell at one k-point, searched from several starting structures in PBEsol, corrected for its size, and set against HSE06's band edges", "program": "VASP 6.6.1, with our DFT code for the band edges and the permittivity, and pydefect 0.10.1 for the correction", "known_error": "Twenty-four acceptors' levels were 0.26 eV from measured ones on average, and mostly too deep, and localised holes were up to 0.8 eV too deep; formation energies were 0.5 eV off for Schottky and Frenkel pairs, nearly all in halides, and a like calculation of neutral oxygen vacancies was 0.8 eV off."}, "notes": ["Charges from +1 to −1 were calculated, in a supercell of 90 atoms whose images lie 11.0 Å apart. There, at one mean-value k-point, away from Γ, VASP relaxed eleven defect structures with PBEsol, and then, with r²SCAN, the best at each charge that the defect held. A relaxation stops, often at its first step in the second functional, once it is predicted to gain under 4 meV more in the first or 8 meV in the second, and that gain is counted. One that runs out of steps may have up to 50 meV left. The size correction (after Kumagai and Oba) uses a static permittivity of 9.8 to 11.7 by axis. Of two sites it is on the one that is lowest at a charge of −1, by 0.13 eV in PBEsol. Its other charges were started only there, and on another site its levels may differ.", "The remaining notes are on the crystal's structure and ground state.", "The crystal lies 28 meV per atom above another structure of this formula, a measured one (COD 9002389) in space group Ima2.", "The gap in r²SCAN is typically 20 to 30% too narrow, by our tests."], "caution": "Some of these results are doubtful; see the notes after them.", "values": {"host_band_gap_eV": 5.16, "stable_charges": [0, -1], "further_charges_may_be_stable": true, "transition_levels": [{"charges": "0/-1", "above_valence_band_eV": 0.8, "below_conduction_band_eV": 4.36, "kind": "hole localised at the defect"}], "formation_energy_with_fermi_level_at_valence_band_top_eV": {"0": 1.41, "-1": 2.21}, "formation_energy_with_fermi_level_in_mid_gap_eV": -0.37, "growth_for_these_energies": {"favours_the_defect": "most", "chemical_potentials_from_elements_at_0_K_eV": {"Mg": -4.85, "Al": -6.79}, "in_equilibrium_with": ["the phases into which the crystal would decompose, in its place", "O₂ gas at 1000 K and 1 bar", "solid CaO from the Materials Project", "solid Ca₅Al₆O₁₄ from the Materials Project", "solid MgO from the Materials Project"]}, "unpaired_electrons": {"0": 1, "-1": 0}, "capture_of_a_carrier": {"charge_before": 0, "captures": "electron", "zero_phonon_line_eV": 4.36, "relaxation_energy_eV": 1.13, "mean_phonon_energy_meV": 64, "huang_rhys_factor": 17.5, "classical_barrier_to_nonradiative_capture_eV": 2.31, "emission_peak_if_radiative_eV": 3.23, "emission_width_at_300_K_eV": 0.69}}, "structure": {"cell": {"a": 7.439, "b": 7.616, "c": 14.447}, "sites": [["Ca", "16m", 0, 0.227, 0.1437], ["Al", "8d", 0.25, 0, 0.25], ["Al", "8g", 0.3232, 0, 0], ["O", "8f", 0.25, 0.25, 0.25], ["O", "8h", 0, 0.3356, 0], ["O", "8i", 0, 0, 0.2619], ["O", "16n", 0.2185, 0, 0.1082]], "relaxed_in": "r²SCAN", "starting_structure": "a calculated one from the Alexandria database"}, "ground_state": {"method": "r²SCAN", "program": "our DFT code", "energy_above_hull_meV_per_atom": 28, "magnetic_order": "none"}, "notes_on_the_results": {"notes": ["Aligned by the mean electrostatic potential, HSE06's valence-band top lies 0.80 eV below r²SCAN's, and its conduction-band bottom 0.19 eV above r²SCAN's, whose gap is 4.16 eV with the supercell's settings. Unless it is said below, a deep level stays put while those edges move, so its depth changes by that edge's shift.", "At the level (0/−1) the hole is localised on a single O (one with 1 Al, 4 Ca and 1 Mg neighbours). Its energy is taken from the orbital that it empties, in the distorted cell with that orbital filled, since r²SCAN would spread it out, and moves with the valence-band top from r²SCAN to HSE06. It isn't known whether the defect can turn positive, since no starting structure put a second hole into the first one's distortion.", "At a charge of −1, it has 4 O at 1.89 to 2.01 Å, where Al had 4 O at 1.75 to 1.82 Å. At a charge of 0 the defect has the localised hole. 65% of its orbital is on one O, with 20% on another O nearby. The first O's bond to Mg, of 1.89 Å, lengthens by 0.07 Å, its bond to Al, of 1.90 Å, lengthens by 0.06 Å, and its 4 bonds to Ca, of 2.36 to 2.95 Å, change by between −0.04 and +0.16 Å.", "These energies put the crystal 26 meV per atom above its competing phases of other formulas, which is within the functional's error, so it is taken as level with them, which narrows the chemical potentials' range or fixes them.", "At a charge of 0 the defect can capture an electron from the conduction-band bottom, which frees 4.36 eV. The atoms then move, by 1.9 amu^½ Å in mass-weighted distance, and give 1.13 eV to phonons, so the emission peaks at 3.23 eV. Of that relaxation, 0.40 eV is the correction for the cell's size, mostly for the ions' polarisation beyond it. The motion and its forces are only those within the cell. By the forces that set off that motion, the phonons' mean energy is 64 meV, and so the Huang–Rhys factor is 18. That makes the band 0.64 eV wide at half its height in the cold, and 0.69 eV at 300 K. The two states' parabolas cross 2.3 eV up, which is the classical barrier to capture without light. Any error in HSE06's gap passes into these energies. Stiff modes rule the phonons' mean energy, so the Huang–Rhys factor is a lower bound. In our tests in GaN, this method's emission peaks were 0.15 to 0.9 eV too low.", "By this method a hole also traps itself in the perfect crystal, by 0.36 eV, so no more than the rest of its depth binds it to the defect.", "With the Fermi level at the valence-band top, the formation energy is 2.73 eV at a charge of +1. By these runs that charge is never stable, and in a larger cell the defect may not keep it.", "O₂ is taken as no richer than at 1000 K and 1 bar, and all else is at 0 K. With the Fermi level less than 2.95 eV below the conduction-band bottom its energy is below zero, so it would form until it had pushed the Fermi level back.", "Only the nearest neighbours are listed, so longer bonds may be left out. HSE06 often makes so wide a gap too narrow, by a few tenths of an eV or, in the widest, by over 2 eV, so levels may lie further from one edge or both than is given, and one just inside the true gap may be missed. The edges' error also passes into the formation energies of charged states, and of those with a shallow or localised carrier."]}, "run_times": {"this_property": ["Our DFT code, r²SCAN single point (18 atoms, 45 k-points): 8 s on 4 vCPUs (AMD EPYC).", "Our DFT code, HSE06 single point (18 atoms, 32 k-points): 25 s on 16 vCPUs (AMD EPYC).", "Our DFT code, r²SCAN single point with band energies (18 atoms, 96 k-points, bands at 4 k-points): 15 s on 4 vCPUs (AMD EPYC).", "Our DFT code, r²SCAN DFPT Γ-point phonons, permittivity and Born charges with their ground state (18 atoms, 45 k-points, further k-points of its own for the field's response): 24 s on 16 vCPUs (AMD EPYC).", "pydefect, finite-size charge corrections, 17 runs: 2 to 3 s each on 4 vCPUs (AMD EPYC), summing to 39 s.", "Its runs, timed or not, include those on the perfect crystal, and any on an element, but not those behind its hull of competing phases."]}}